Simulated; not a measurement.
{"formula": "Rb2NaHoF6", "space_group": "I4/m", "property": "point defect", "of": {"defect": "Mg on Na's site"}, "method": {"name": "HSE06 supercell at one k-point, with the atoms held where r²SCAN left them after a search in PBEsol, and corrected for its size", "program": "VASP 6.6.1, with our DFT code for the band gap and the permittivities, and pydefect 0.10.1 for the correction"}, "notes": ["Charges from +1 to −1 were calculated, in a supercell of 60 atoms whose images lie 10.8 Å apart. There, at one mean-value k-point, away from Γ, VASP relaxed ten defect structures with PBEsol, and then, with r²SCAN, the best at each charge that the defect held. A relaxation stops, often at its first step in the second functional, once it is predicted to gain under 4 meV more in the first or 8 meV in the second, and that gain is counted. One that runs out of steps may have up to 50 meV left. The size correction (after Kumagai and Oba) uses a static permittivity of 8.1 to 9.1 by axis.", "Only the nearest neighbours are listed, so longer bonds may be left out.", "The remaining notes are on the crystal's structure and ground state.", "Ho is calculated as trivalent, with its 4f electrons held in the core, so their moment and levels are left out. Its PAW file is pslibrary's, regenerated with an added f projector that was set by agreement with VASP.", "The gap in r²SCAN is usually too narrow, but the 4f levels that are left out, above all Pr's and Tb's, can really lie inside a wide gap, and make the real one narrower still."], "caution": "Some of these results are doubtful; see the notes after them.", "values": {"host_band_gap_eV": 8.89, "stable_charges": [1, 0], "further_charges_may_be_stable": true, "transition_levels": [{"charges": "+1/0", "above_valence_band_eV": null, "below_conduction_band_eV": null}]}, "structure": {"cell": {"a": 6.21, "c": 8.842}, "sites": [["Rb", "4d", 0, 0.5, 0.25], ["Na", "2a", 0, 0, 0], ["Ho", "2b", 0, 0, 0.5], ["F", "4e", 0, 0, 0.2569], ["F", "8h", 0.2311, 0.2824, 0]], "relaxed_in": "r²SCAN", "starting_structure": "a calculated one from the Materials Project"}, "ground_state": {"method": "r²SCAN", "program": "our DFT code", "energy_above_hull_meV_per_atom": 0, "magnetic_order_without_4f_moments": "none"}, "notes_on_the_results": {"notes": ["VASP then ran HSE06 on two of the defect's structures and on the perfect cell, with the atoms held. Those are the states that were stable in r²SCAN or might become so, and the hybrid hasn't tested any other charge. The valence-band top is the perfect cell's highest level, moved by r²SCAN's step from its k-point to the true top, and the gap of 8.9 eV is HSE06's by our DFT code. The 4f electrons of Ho are held in the core, so any band edge, level or trapping that they would bring is left out.", "As the Fermi level rises through the gap, the defect's charge goes from +1 to 0. (+1/0) isn't settled: at a charge of 0, the study in r²SCAN, with self-interaction taken out, traps its electron, and the hybrid binds it less than that study does, and by under 0.6 eV if at all, on a structure from that study. It isn't known whether the defect can turn negative.", "Counting from the valence-band top, the study from r²SCAN's energies, in the same gap, has (+1/0) at 8.10 eV. That study's energy at a charge of 0 isn't plain r²SCAN's, whose self-interaction tends to spread a carrier. The trapped electron's energy is taken from its orbital, as calculated in the same structure without that carrier.", "At a charge of +1, it has 6 F at 2.03 Å, where Na had 6 F at 2.27 Å.", "With self-interaction taken out, the study in r²SCAN traps an electron 0.79 eV from the conduction-band bottom, at a charge of 0. Methods can differ by half an eV or more on such a carrier, even on one structure.", "At a charge of −1 the extra electrons spread widely from each of the search's usual starting structures that settled in PBEsol, whose conduction band lies too low. So three distorted starting structures were relaxed again at a k-point where that band lies 0.77 eV higher. The lowest structure that kept those electrons localised was relaxed in r²SCAN at the usual k-point, and kept them there too.", "These further numbers aren't settled. A state at a charge of 0 isn't counted, since a carrier is bound less than in r²SCAN with its self-interaction taken out. If it is counted, then by HSE06's own states, at +1 and 0, (+1/0) lies 0.21 eV inside the conduction band.", "No starting structure put a second electron into the first one's distortion, so a state with two may lie lower than any here, which would deepen its level or add one.", "HSE06 often makes so wide a gap too narrow, by a few tenths of an eV or, in the widest, by over 2 eV, so levels may lie further from one edge or both than is given, and one just inside the true gap may be missed."], "on_the_method": {"known_error": "Twenty donors' levels were 0.13 eV from measured ones on average, but the eight deeper than 0.1 eV were 0.3 off and the worst 1.2."}}, "run_times": {"this_property": ["Our DFT code, r²SCAN single point (10 atoms, 4×4×4 k-mesh): 11 s on 4 vCPUs (Intel Xeon).", "Our DFT code, HSE06 single point with band energies (10 atoms, 3×3×3 k-mesh, bands at 3 k-points): 26 s on 16 vCPUs (Intel Xeon).", "Our DFT code, r²SCAN single point with band energies (10 atoms, 5×5×5 k-mesh, bands at 4 k-points): 11 s on 4 vCPUs (Intel Xeon).", "Our DFT code, r²SCAN DFPT Γ-point phonons, permittivity and Born charges with their ground state (10 atoms, 4×4×4 k-mesh): 1.8 min on 16 vCPUs (AMD EPYC).", "pydefect, finite-size charge corrections, 14 runs: 2 to 3 s each on 4 vCPUs, summing to 35 s.", "Its runs, timed or not, include those on the perfect crystal, and the semilocal search for the defect's structures."]}}